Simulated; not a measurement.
{"formula": "C18H18Cl2N2O2", "space_group": "P-1", "property": "effective masses", "method": {"name": "r²SCAN+rVV10 without spin–orbit coupling or phonons, as the bare bands' conductivity masses, averaged over each edge's carriers at 300 K", "program": "The DFT code and BoltzTraP2 26.3.1"}, "notes": ["A carrier's mass is the harmonic mean over directions.", "The distance to the next band is the least at one k-point, among the states within 0.1 eV of the edge.", "Values are capped at 50 mₑ. A heavier mass is only rough, and the interpolation's noise can make it far too light.", "Coordinates of k are in the reciprocal axes of the conventional cell.", "The remaining notes are on the crystal's structure and ground state.", "In a crystal of molecules, the gap in r²SCAN+rVV10 was typically 35 to 45% narrower than by G₀W₀ in our tests."], "caution": "The crystal's structure or ground state is in some doubt; see the notes after the results.", "structure": {"cell": {"a": 4.207, "b": 8.692, "c": 11.758, "alpha": 70.17, "beta": 88.07, "gamma": 83.08}, "sites": [["C", "2i", 0.0214, 0.0171, 0.2266], ["C", "2i", 0.0418, 0.2223, 0.031], ["C", "2i", 0.1454, 0.0666, 0.1107], ["C", "2i", 0.1817, 0.6717, 0.9343], ["C", "2i", 0.2044, 0.8781, 0.7368], ["C", "2i", 0.3047, 0.7214, 0.8181], ["C", "2i", 0.3422, 0.3906, 0.4633], ["C", "2i", 0.3931, 0.5449, 0.3817], ["C", "2i", 0.4512, 0.3471, 0.5821], ["H", "2i", 0.0358, 0.332, 0.358], ["H", "2i", 0.098, 0.8956, 0.2898], ["H", "2i", 0.1062, 0.1886, 0.4927], ["H", "2i", 0.2577, 0.5505, 0.9976], ["H", "2i", 0.3211, -0.0155, 0.0833], ["H", "2i", 0.3059, 0.582, 0.2893], ["H", "2i", 0.412, 0.2277, 0.6465], ["H", "2i", 0.4978, 0.854, 0.6109], ["H", "2i", 0.4816, 0.6389, 0.7912], ["O", "2i", 0.3157, 0.9331, 0.6226], ["N", "2i", 0.2014, 0.2772, 0.4246], ["Cl", "2i", 0.197, 0.2884, 0.8852]], "relaxed_in": "r²SCAN+rVV10", "starting_structure": "a measured one from the Crystallography Open Database"}, "values": {"electron_mass_mₑ": 3.7, "electron_masses_by_direction_mₑ": {"at 18° from the normal to the bc plane": 2.1, "at 18° from b": 5.0, "at 5° from the normal to the ab plane": 7.8}, "electron_density_of_states_mass_mₑ": 4.5, "effective_density_of_conduction_states_at_300_K_per_cm3": 2.4e+20, "conduction_bottom_at": "zone-boundary point k = (0, 0.5, 0)", "distance_to_the_next_conduction_band_eV": 0.1, "hole_mass_mₑ": 3.2, "hole_masses_by_direction_mₑ": {"along a": 1.1, "at 7° from b": "over 50", "normal to the ab plane": "over 50"}, "hole_density_of_states_mass_mₑ": 6.3, "effective_density_of_valence_states_at_300_K_per_cm3": 3.9e+20, "valence_top_at": "zone-boundary point k = (0.5, 0, 0)", "distance_to_the_next_valence_band_eV": 0.49}, "ground_state": {"method": "r²SCAN+rVV10", "program": "dft", "energy_above_hull_meV_per_atom": 232, "magnetic_order": "none"}, "notes_on_the_results": {"notes": ["Holes, whose edge lies at the zone-boundary point k = (0.5, 0, 0): 1.06 mₑ along a, 190 at 7° from b and 3800 normal to the ab plane, with a harmonic mean of 3.17. Their density-of-states mass, with all bands and valleys, is 6.28 mₑ. At the edge's own wavevector, the next band lies 0.56 eV lower. Among the states within 0.1 eV of the edge, that vertical distance falls to about 0.49 eV.", "The remaining notes are on the crystal's structure and ground state.", "Its volume ends 9% smaller and its cell's a ends 6% shorter than in the measured structure from which it began. The calculation leaves out thermal and zero-point expansion."], "on_the_method": {"known_error": "We have no test on crystals of molecules or on bands as narrow as its electrons' and holes', whose masses depend strongly on the functional, and whose real carriers often hop as small polarons."}}, "run_times": {"this_property": ["r²SCAN+rVV10 single point with band energies, 5 runs (42 atoms, 30 k-points): from 8 s (bands at 1 k-point) to 37 s (bands at 320 k-points) on 16 vCPUs, summing to 1.9 min.", "BoltzTraP2, band interpolation and Boltzmann transport (42 atoms, 4 bands, 331 irreducible k-points): 4 s on 4 vCPUs (AMD EPYC).", "Together these used 31 vCPU-minutes."]}}